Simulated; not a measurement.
{"formula": "Rb2CrH5", "space_group": "P4/mmm", "property": "relaxed structure and formation energy", "method": {"name": "r²SCAN", "program": "dft", "known_error": "On compounds other than oxides and halides in our tests, it missed measured formation enthalpies by 0.06 eV per atom and volumes by 1.6% on average. Its competing phases and elements may have used any of our builds. Put on one zero, their energies agreed within 0.13 meV per atom in nine of ten, but about one magnetic run in fifty ended in another state."}, "notes": ["A learned potential took the relaxation's first steps, and DFT finished it. No distortion of lower symmetry was looked for, except any that an order of spins or orbitals brings, so the crystal may be unstable against one.", "The hull is built from a list of measured and predicted phases of these elements, in the same method. Most of those were relaxed by a learned potential and then loosely by DFT, which in a few left the potential's cell as it was.", "In our tests the cohesive energies of 22 transition metals missed by 0.4 eV per atom on average, and a compound carries its elements' errors in proportion.", "The formation energy leaves out zero-point energy, which matters with so much hydrogen.", "A label such as H1 counts that element's sites, in the structure's order.", "The formation energy is relative to bcc Rb, antiferromagnetic bcc Cr and H₂ molecules.", "Our list of phases has no other structure of this formula, so none was compared.", "Its gap is called direct or indirect in the zone of the magnetic cell, which is twice as large as the crystal's primitive cell and folds its bands.", "r²SCAN can choose the wrong magnetic order, or give one to a crystal that really has none."], "caution": "Some of these results are doubtful; see the notes after them.", "values": {"formation_energy_eV_per_atom": -0.24, "energy_above_hull_meV_per_atom": 12, "cohesive_energy_eV_per_atom": 2.32, "band_gap_eV": 2.68, "gap_is_direct": false, "least_direct_gap_eV": 2.72, "density_g_per_cm3": 2.62, "volume_Å3_per_atom": 18.07, "magnetic_order": "antiferromagnetic", "kind_of_order_is_decided_in_this_method": true, "net_moment_μB_per_formula_unit": 0.0, "dimensions_of_bonding": 3, "is_polar": false, "nearest_neighbours_Å": {"Cr–H": 1.74, "Rb–H": 2.92}, "neighbours": {"Rb": "10 H (8 at 2.92 and 2 at 3.15 Å)", "Cr": "6 H (4 at 1.74 and 2 at 1.82 Å) [CrH₆ octahedron]", "H1": "2 Cr at 1.82 Å (180° apart) and 4 Rb at 3.15 Å", "H2": "1 Cr at 1.74 Å and 4 Rb at 2.92 Å"}, "shortest_distances_of_other_pairs_Å": {"Rb–Cr": 3.64, "Rb–Rb": 3.65, "Cr–Cr": 3.65}, "lowest_mixture_of_other_formulas": [{"formula": "Rb3Cr2H9", "space_group": "R3m", "share_of_atoms": 0.583, "formation_energy_eV_per_atom": -0.233, "structure_is_from": "our own calculations"}, {"formula": "Rb3CrH6", "space_group": "Fm-3m", "share_of_atoms": 0.417, "formation_energy_eV_per_atom": -0.279, "structure_is_from": "Alexandria"}], "energy_above_that_mixture_meV_per_atom": 12}, "structure": {"cell": {"a": 6.297, "c": 3.646}, "sites": [["Rb", "2e", 0, 0.5, 0.5], ["Cr", "1a", 0, 0, 0], ["H", "1b", 0, 0, 0.5], ["H", "4j", 0.1951, 0.1951, 0]], "relaxed_in": "r²SCAN", "before_relaxation": {"source": "a calculated one, made by putting other elements into a structure from the Materials Project or the Crystallography Open Database and relaxing it with the learned potential PET-OMat", "space_group": "P4/mmm", "cell": {"a": 6.33, "c": 3.682}, "sites": [["Rb", "2e", 0, 0.5, 0.5], ["Cr", "1a", 0, 0, 0], ["H", "1b", 0, 0, 0.5], ["H", "4j", 0.1948, 0.1948, 0]]}}, "notes_on_the_results": {"notes": ["Through its 6 H, Cr shares corners with 2 Cr (Cr–H–Cr 180°). That count leaves out Rb.", "The relaxed crystal is itself among the listed phases, one from Alexandria.", "Without a U, the gap in r²SCAN of a compound with moments on an open d shell can be several times too narrow."]}, "run_times": {"relaxation_and_ground_state": ["r²SCAN single point, 13 runs: from 5 s (8 atoms, 72 k-points, light settings) to 15 s (16 atoms, 150 k-points, spin-polarised) on 4 vCPUs (AMD EPYC), summing to 1.9 min.", "r²SCAN relaxation (8 atoms, 72 k-points, spin-polarised, 5 steps): 11 s on 4 vCPUs (AMD EPYC).", "r²SCAN relaxation (16 atoms, 150 k-points, spin-polarised, 4 steps): 11 s on 16 vCPUs (AMD EPYC).", "r²SCAN single point with band energies, 2 runs (16 atoms, 150 k-points, spin-polarised): 9 s (bands at 43 k-points) and 9 s (bands at 11 k-points) on 16 vCPUs (AMD EPYC).", "Together these used 16 vCPU-minutes."]}}